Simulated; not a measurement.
{"formula": "Rb2BaMo2O8", "space_group": "R-3m", "property": "refractive index and optical absorption", "method": {"name": "r²SCAN by independent particles, moved to HSE06's gap, without excitons, local fields, phonons or spin–orbit coupling", "program": "dft", "known_error": "In our tests on 54 crystals with direct gaps over 1.2 eV, it missed the refractive index measured below the gap by 3% on average, while Abbe numbers were about a quarter too high, and absorption near the edge was often only half the measured."}, "notes": ["The onsets share the error of HSE06's gap. In our tests on 35 oxides of early transition metals to which it gave over 4 eV, HSE06's gap was always wider than the measured one, mostly an edge of absorption, by 1.0 eV on average.", "Coordinates of k are in the reciprocal axes of the conventional cell.", "The remaining notes are on the crystal's structure and ground state.", "In a wide-gap oxide of Ti, V, Nb, Ta, Mo or W, the gap in r²SCAN is typically 0 to 15% below the measured edge of absorption, by our tests."], "values": {"refractive_index_at_long_wavelengths": 1.83, "electronic_permittivity": 3.36, "refractive_index_at_589_nm": 1.87, "refractive_index_at_589_nm_by_polarisation": {"across c": 1.87, "along c": 1.86}, "birefringence_at_long_wavelengths": 0.007, "birefringence_at_589_nm": 0.009, "abbe_number": 36, "onset_of_direct_absorption_at_1_per_μm_eV": 6.16, "onset_above_band_gap_eV": 0.13, "onset_of_direct_absorption_at_10_per_μm_eV": 6.21, "direct_absorption_at_589_nm_per_μm": 0, "efficiency_of_an_ideal_solar_cell_0.5_μm_thick_by_direct_absorption_percent": 0.0}, "structure": {"cell": {"a": 6.072, "c": 22.213}, "sites": [["Rb", "6c", 0, 0, 0.1965], ["Ba", "3a", 0, 0, 0], ["Mo", "6c", 0, 0, 0.4013], ["O", "6c", 0, 0, 0.3221], ["O", "18h", 0.1597, 0.8403, 0.5733]], "relaxed_in": "r²SCAN", "starting_structure": "a calculated one from the Materials Cloud three-dimensional crystals database, as copied in the data set Massive Atomic Diversity"}, "ground_state": {"method": "r²SCAN", "program": "dft", "energy_above_hull_meV_per_atom": 0, "magnetic_order": "none"}, "notes_on_the_results": {"notes": ["Every transition is moved up by 1.10 eV, which makes the least direct gap 6.16 eV, as in HSE06. The band gap in HSE06 is 6.03 eV, and without phonons nothing is absorbed between the two.", "The transition across r²SCAN's least direct gap, at the zone-boundary point k = (0.5, 0, 0.5), is weak: its Kane energy 2|p|²/m is 0.19 eV, as a mean over polarisations (0.28 across c and 0.00 along c). That is summed over the 2 transitions within about 0.03 eV of the lowest. The first transition at that point whose mean Kane energy is 1 eV or more lies 0.64 eV higher. But absorption is strong just above that gap, so the transition across the least direct gap doesn't describe the edge.", "The polarisations' onsets lie close together: their spread, from where one reaches 1 per μm to where all do, is 0.04 eV.", "Up to 13 eV, the mean ε₂, smoothed, has peaks of 8.5 at 6.5 eV, 4.7 at 8.5 eV, 7.2 at 9.4 eV and 3.7 at 10.9 eV."]}, "run_times": {"this_property": ["HSE06 single point with band energies (13 atoms, 25 k-points, bands at 4 k-points): 16 s on 16 vCPUs (AMD EPYC).", "r²SCAN single point with independent-particle optics, 2 runs (13 atoms, 108 k-points): 13 s (1 k-point for the optics, 44 empty bands) and 3.4 min (63 empty bands) on 4 vCPUs (AMD EPYC).", "Together these used 19 vCPU-minutes."]}}